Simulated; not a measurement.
{"step": "Al(N(CH3)2)3F* → Al(N(CH3)2)2F* + N(CH3)2*", "face": "Al₃Ti(110)", "about": "Part of a network of reactions for the thermal atomic layer deposition of Al3Ti on itself. The slab was cut from the crystal at rev-vdW-DF2's lattice (a = 3.833, c = 8.610 Å), and is 8.1 Å thick, with its lowest 57% of atoms held and Al outermost. In rev-vdW-DF2 it had the lowest surface energy of 23 endings of 9 low-index faces that aren't polar, each in its smallest cell, at chemical potentials midway between those of the film's equilibria with its two neighbouring solids. In rev-vdW-DF2's tests of this slab with Cl, CO and an adatom, a finer k-mesh than the energies' moved an energy of adsorption by up to 0.03 eV (1.9%), a wider cell (where the site was the same) by 0.007 eV (0.5%), and more held layers by 0.07 eV (4.5%), where the percentages are of those energies' mean size.", "method": "Plane-wave PAW DFT in our DFT code. rev-vdW-DF2 made the structures and vibrations, from starts that learned potentials proposed, and r²SCAN+rVV10, optB88-vdW and RPBE are single points on those structures. optB88-vdW is close kin to rev-vdW-DF2, so their agreement shows little, and RPBE has no dispersion, so it binds large fragments too weakly. A star marks what is adsorbed. Each fragment is alone in its cell on a clean face, where a film that grows is crowded and rough. Energies are electronic, with no zero-point energy unless they say so. The slab is Al88Ti24, with its lowest 64 atoms held, in a cell of 1.87 nm² by 27.5 Å, with a dipole correction. Its k-mesh is 2×2 shifted for structures and 2×2 shifted for energies, which are extrapolated from a Gaussian smearing of 0.2 eV. Each energy had a search for lower electronic states. rev-vdW-DF2's also tested for a magnet, and the other methods have spin only where it found one. Wavenumbers are with the slab held still, so by the reduced mass the stretch of a bond to one of its atoms is too low, by up to about half where that atom is much the lighter. Reactants and products are each at their lowest found, and apart, from runs that aren't among those timed here. Atoms count as bonded within 1.22 times the sum of their covalent radii plus 0.1 Å, and hollows of different stacking aren't told apart.", "search": "The learned potential PET-MAD began 18 scans and 40 guesses with the bonds half made, and refined the lowest, which it also tried at 24 other places. Another learned potential climbed from 32 copies of the lowest tops. DFT tried 3 of the lowest paths, and a lower one may exist. Moves between sites and conformers are taken to be faster than the step. One calculator jumped between all these structures, which is the likely cause of any warning on its trajectory's energy.", "known_errors": ["Against 15 barriers of small molecules on Ru, Rh, Ir and NiAl, derived from measurements (three are those of functionals that match molecular beams, one of them RPBE), the mean absolute error was 0.41 eV (46% of the mean size) in rev-vdW-DF2, 0.50 (55%) in r²SCAN+rVV10, 0.35 (39%) in optB88-vdW and 0.16 (18%) in RPBE. On average rev-vdW-DF2 put the 7 from the gas 0.56 eV (77%) too low, the 5 splittings on the surface 0.29 eV (31%) too low and the 3 recombinations 0.28 eV (22%) too high. In rev-vdW-DF2, 29 differences between them of over 0.2 eV (0.87 on average) were 58% off, and 86% had the right sign. So rev-vdW-DF2 missed our pass mark (0.2 eV and 25%, with differences under 50% off and 85% right in sign). RPBE met it. Trends between faces are barely tested. No measured case had a halogen, a precursor or a large ligand, or was on Mo or a silicide.", "In all 26 whole reactions that were checked against tabulated enthalpies (of metal halides, carbonyls and RuO₄), all four methods put the way from the gaseous precursor to the film too far uphill, by a mean 1.6 to 1.9 eV a molecule (47% to 57% of the mean size). Their spread doesn't show this error, and how it's shared among the steps is unknown.", "A random 162 steps were searched again on PET-MAD alone, about three times as hard and from another seed. In rev-vdW-DF2 its top was over 0.1 eV lower (about 14% of a typical barrier) in 24, and that much higher in 11. Only 10 of the lower ones were converged saddles that lead to the products, and those were at most 0.5 eV lower.", "As a test of the program alone, VASP made r²SCAN+rVV10 single points on the same structures for 1099 steps of smaller fragments without spin. Its barriers differed from our DFT code's by a mean 0.004 eV (0.6% of their mean size), and by at most 0.03."], "outcome": "The top is a saddle that was converged on DFT's forces, with a negative curvature along its mode. DFT relaxations from its two sides gave the structures before and after it. Those could stop at 0.05 eV/Å, so either may be a shelf and no true minimum.", "top_above_the_reactants_eV": {"rev-vdW-DF2": 0.45, "r²SCAN+rVV10": 0.46, "optB88-vdW": 0.51, "RPBE": 0.39, "range": "0.12 eV, 27% of their mean size (0.06 eV without RPBE)"}, "reaction_energy_eV": {"rev-vdW-DF2": -0.89, "r²SCAN+rVV10": -0.99, "optB88-vdW": -0.78, "RPBE": -1.09, "range": "0.31 eV, 33% of their mean size (0.21 eV without RPBE)", "signs": "agree"}, "rates": {"about": "By transition-state theory, at kT/h over the highest in free energy of the top and the two sides, with no tunnelling, diffusion or count of equivalent paths. Where two fragments meet, a constant is per site, and is to be multiplied by both coverages. The adsorbate's atoms vibrate harmonically on a rigid slab, with imaginary modes and those under 50 cm⁻¹ raised to that, which understates the entropy of what is loosely bound.", "°C": [200, 300, 400], "forward": {"rev-vdW-DF2_zero_point_change_to_the_top_eV": -0.07, "rev-vdW-DF2_prefactor_over_the_top_at_300_°C_per_s": "1.1e+13", "log10_rate_constant_per_s": {"rev-vdW-DF2": [8.9, 9.7, 10.2], "r²SCAN+rVV10": [8.8, 9.6, 10.2], "optB88-vdW": [8.4, 9.2, 9.8], "RPBE": [9.6, 10.2, 10.7], "range": [1.2, 1.0, 0.9], "range_without_RPBE": [0.5, 0.5, 0.4]}}, "backward": {"rev-vdW-DF2_zero_point_change_to_the_top_eV": -0.01, "rev-vdW-DF2_prefactor_over_the_top_at_300_°C_per_s": "5.8e+12", "log10_rate_constant_per_s": {"rev-vdW-DF2": [-1.5, 1.0, 2.7], "r²SCAN+rVV10": [-2.6, 0.0, 1.9], "optB88-vdW": [-0.9, 1.5, 3.2], "RPBE": [-2.9, -0.2, 1.7], "range": [2.0, 1.7, 1.5], "range_without_RPBE": [1.7, 1.5, 1.3]}}}, "in_rev-vdW-DF2": {"apart": {"Al(N(CH3)2)3F*": "Al to 1 Al; N to 1 Al (×3)", "Al(N(CH3)2)2F*": "Al to 4 Al and 1 Ti; N to 1 Al (×2); F to 1 Al", "N(CH3)2*": "N to 2 Al"}, "along_the_path": {"before": {"eV_against_the_top_on_the_structures_mesh": -0.46, "parting_Al1–N24_Å": 2.02, "bonded": "Al to 1 Al; N to 1 Al (×3)"}, "top": {"eV_against_the_top_on_the_structures_mesh": 0.0, "parting_Al1–N24_Å": 2.83, "bonded": "Al to 2 Al; N to 1 Al (×3)"}, "after": {"eV_against_the_top_on_the_structures_mesh": -0.15, "parting_Al1–N24_Å": 3.72, "bonded": "Al to 2 Al and 1 Ti; N to 1 Al (×3)"}}, "at_the_top": {"bonds_to_the_slab_Å": {"Al1–Al(s)": [2.85, 2.91], "N6–Al(s)": [2.0], "N15–Al(s)": [1.99], "N24–Al(s)": [1.89]}, "own_bonds_Å": {"Al1–N6": 1.97, "C2–N6": 1.48, "N6–C7": 1.48, "Al1–N15": 2.0, "C11–N15": 1.48, "N15–C16": 1.48, "C20–N24": 1.46, "N24–C25": 1.46, "Al1–F29": 1.7}, "bader_charge_e": -1.6, "bader_charges_e": {"Al1": 1.87, "C2": 0.28, "N6": -1.51, "C7": 0.3, "C11": 0.3, "N15": -1.49, "C16": 0.28, "C20": 0.33, "N24": -1.36, "C25": 0.33, "F29": -0.88}, "work_function_eV": {"clean": 4.31, "with_it": 4.06}, "largest_move_of_a_slab_atom_Å": 0.28, "wavenumbers_cm-1": "86i 60 68 78 86 131 135 144 159 173 184 196 200 207 211 217 240 245 249 269 295 298 302 314 344 369 381 461 493 504 515 526 706 880 892 910 1011 1020 1027 1064 1068 1073 1082 1094 1100 1116 1131 1135 1195 1200 1203 1375 1377 1381 1390 1403 1404 1407 1410 1411 1423 1424 1428 1431 1436 1446 1447 1456 1462 2830 2852 2861 2865 2866 2904 2907 2913 2942 2945 2952 2959 2959 2964 2979 3017 3025 3046", "structure_Å": "Al1 0.00 0.00 2.04; C2 1.78 -2.07 2.56; H3 2.12 -3.13 2.48; H4 2.46 -1.46 1.96; H5 1.87 -1.77 3.62; N6 0.39 -1.93 2.10; C7 -0.44 -2.86 2.90; H8 -0.51 -2.54 3.95; H9 -1.44 -2.96 2.47; H10 0.02 -3.87 2.87; C11 -2.83 -0.70 2.96; H12 -2.89 -1.73 2.57; H13 -2.45 -0.72 3.99; H14 -3.87 -0.31 2.97; N15 -2.00 0.15 2.08; C16 -2.25 1.55 2.50; H17 -1.99 1.68 3.57; H18 -1.64 2.25 1.91; H19 -3.31 1.82 2.36; C20 3.55 0.82 2.98; H21 3.16 0.56 3.99; H22 4.37 1.55 3.11; H23 3.99 -0.09 2.55; N24 2.48 1.35 2.15; C25 2.00 2.59 2.75; H26 1.07 2.94 2.27; H27 1.77 2.44 3.82; H28 2.74 3.41 2.66; F29 0.24 0.48 3.66; Al(s) -2.19 -0.27 0.15; Al(s) 0.07 -2.11 0.13; Al(s) 2.57 1.22 0.27"}}, "notes": ["Whatever has over nine atoms other than H is in a wider cell than the rest. Each energy is taken against its own cell's clean slab."], "run_times": ["a search for a fragment's poses with the learned potential PET-MAD (141 atoms): 1,101 s on 16 vCPUs (AMD EPYC).", "a search for a step's saddles with the learned potential PET-MAD (141 atoms): 1,415 s on 16 vCPUs (AMD EPYC).", "rev-vdW-DF2 search for a saddle and its ends in our DFT code, with the learned potential PET-MAD choosing the steps (141 atoms): 673 s on 16 vCPUs (AMD EPYC).", "rev-vdW-DF2 relaxation of a slab in our DFT code (112 atoms): 39 s on 16 vCPUs (AMD EPYC).", "rev-vdW-DF2 single point on a slab in our DFT code, with a search for lower electronic states, 3 runs (112 to 141 atoms): 21 to 228 s each on 16 vCPUs (AMD EPYC).", "r²SCAN+rVV10 single point on a slab in our DFT code, with a search for lower electronic states, 2 runs (112 to 141 atoms): 110 to 121 s each on 16 vCPUs (AMD EPYC).", "optB88-vdW single point on a slab in our DFT code, with a search for lower electronic states, 2 runs (112 to 141 atoms): 41 to 56 s each on 16 vCPUs (AMD EPYC, Intel Xeon).", "RPBE single point on a slab in our DFT code, with a search for lower electronic states, 2 runs (112 to 141 atoms): 27 to 37 s each on 16 vCPUs (AMD EPYC).", "searches for saddles and their ends with a learned potential, and not DFT (141 atoms): 29 s on one shared H100.", "rev-vdW-DF2 force constants of an adsorbate by finite differences in our DFT code, 5 runs (141 atoms): 604 to 2,407 s each on 16 vCPUs (AMD EPYC, Intel Xeon)."]}